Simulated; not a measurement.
{"formula": "CaSn3S4", "space_group": "Cmmm", "property": "orbital make-up of the electronic states", "method": {"name": "r²SCAN, with Löwdin's projections of the states", "program": "our DFT code", "known_error": "In our tests on 61 crystals, our DFT code and VASP agreed within 0.05 eV on a centre and 1 point on a share nine times in ten, but another choice of orbitals often changes a share by 10 to 60% of itself, and typically moves a centre by 0.1 eV, or by 0.3 for an early metal's d and 0.7 for a metal's p."}, "notes": ["Our DFT code projects the states on free atoms' orbitals, made orthogonal by Löwdin's method, and our own script averages over energy, so counts and shares are approximate.", "A shell's centre is the mean energy of the middle 80% of its filled states, over all its element's atoms, and its marks are the means around their 10% and 90% points. Its count includes its share of the bonds, so a formally empty shell has one too.", "Energies are from the Fermi level, and states are counted down to −17 eV. A shell may have gaps between its marks, so its centre is a mean and needn't be a level. Weight in a distant band can pull a mark far out, and the centre too.", "Densities of states are of both spins, and are converged to about 5%, except beside narrow peaks and in dips. Those at the Fermi level are averaged over about 0.1 eV, so beside a steep edge they take in its tail.", "The rest of the states lies in shells that aren't named, such as most elements' outer s, or in no orbital, as between the atoms. Most metals' empty p shells aren't projected on, so their neighbours' counts and shares take in part of that weight.", "The empty d shell of Ca is projected on for the shares, and not for the counts.", "The d shell of Ca is wide enough to take in part of the neighbours' states, so its weight at the Fermi level can be too high.", "These states are calculated without spin–orbit coupling, which would split Sn 5p."], "caution": "The crystal's structure or ground state is in some doubt; see the notes after the results.", "structure": {"cell": {"a": 8.225, "b": 11.605, "c": 4.094}, "sites": [["Ca", "2a", 0, 0, 0], ["Sn", "2b", 0.5, 0, 0], ["Sn", "4f", 0.25, 0.25, 0.5], ["S", "4h", 0.2432, 0, 0.5], ["S", "4i", 0, 0.2466, 0]], "relaxed_in": "r²SCAN", "starting_structure": "a calculated one from the Alexandria database"}, "values": {"filled_shells": {"Sn 5s": {"electrons_per_atom": 1.9, "centre_eV": -6.43, "lower_mark_eV": -9.6, "upper_mark_eV": -1.6}, "Sn 5p": {"electrons_per_atom": 1.6, "centre_eV": null, "lower_mark_eV": null, "upper_mark_eV": -2.5}, "S 3p": {"electrons_per_atom": 4.8, "centre_eV": -3.91, "lower_mark_eV": -6.7, "upper_mark_eV": -2.0}}, "states_at_the_fermi_level_per_eV_per_atom": 0.003, "mean_states_per_eV_per_atom_in_ranges_from_the_fermi_level": {"−1.5 to 0 eV": 0.14, "−0.3 to 0 eV": 0.003, "0 to 0.3 eV": 0.013, "0 to 1.5 eV": 0.26}, "shares_at_the_fermi_level_percent": {"Sn 5p": 61, "S 3p": 11, "Sn 5s": 7, "Ca 3d": 2, "the rest": 19}, "states_at_the_fermi_level_per_eV_per_atom_of_its_element": {"Ca 3d": 0.001, "Sn 5s": 0.001, "Sn 5p": 0.006, "S 3p": 0.001}}, "ground_state": {"method": "r²SCAN", "program": "our DFT code", "energy_above_hull_meV_per_atom": 95, "magnetic_order": "none"}, "notes_on_the_results": {"notes": ["Part of Sn 5p lies far down, among the s bands, which pull its lower mark down to −13.9 eV, and can pull its centre too, which comes out at −5.65 eV, so neither is given as a value.", "Within 1.5 eV of the Fermi level the density of states, per eV and atom and averaged over about 0.1 eV, is highest (0.58) at the upper end of that range. Unaveraged, it is under 0.002, as in a gap or a very light band, from about −0.17 to +0.07 eV.", "The remaining notes are on the crystal's structure and ground state.", "Another structure of this formula, one from OQMD in space group Pm, lies 37 meV per atom below the crystal.", "The ground state's bands, in r²SCAN, touch or overlap only slightly, and that functional can close a real gap."]}, "run_times": {"this_property": ["Our DFT code, r²SCAN single point with density of states, 2 runs (8 atoms, 175 k-points, 1,600-point k-mesh for the density of states): 16 s each on 16 vCPUs (AMD EPYC).", "Of these, the runs added for the analysis of the shells (methods run: r²SCAN) used 4.3 vCPU-minutes.", "Of these, the runs added for the analysis of the Fermi level (methods run: r²SCAN) used 4.3 vCPU-minutes.", "A calculation may also rest on runs that weren't added for it."]}}